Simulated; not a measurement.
{"formula": "CsUH2Cl8", "space_group": "P-1", "property": "effective masses", "method": {"name": "r²SCAN+rVV10 without spin–orbit coupling or phonons, as the bare bands' conductivity masses, averaged over each edge's carriers at 300 K", "program": "The DFT code and BoltzTraP2 26.3.1"}, "notes": ["A carrier's mass is the harmonic mean over directions.", "The distance to the next band is the least at one k-point, among the states within 0.1 eV of the edge.", "A density-of-states mass is that of one band with both spins which would hold as many carriers.", "The moments are held in their order, which a real crystal may have lost at 300 K. Another order, even of nearly the same energy, can halve or double a heavy mass.", "Values are capped at 50 mₑ. A heavier mass is only rough, and the interpolation's noise can make it far too light.", "In reality an actinide's 5f bands are much changed by spin–orbit coupling and by correlation, which are left out, so the figures for any edge that is made of them are only a rough guide.", "Coordinates of k are in the reciprocal axes of the conventional cell.", "The remaining notes are on the crystal's structure and ground state.", "A partly filled 5f shell has several states in r²SCAN, and a calculation can end in one that is up to 0.1 eV per atom above the lowest, with another gap and another ranking of the magnetic orders. In our tests against measurement, r²SCAN bound uranium's fluorides and chlorides too strongly, by 0.06 to 0.24 eV per atom, and most at its highest valences.", "The ground state's moments on uranium are the spins alone, without the orbital moments that spin–orbit coupling brings. The real moments on uranium, and their order, may be quite different, or they may vanish.", "r²SCAN puts the filled 5f levels of uranium too high and the empty ones too low, so the real gap may be much wider than r²SCAN's, as it was by 1.5 to 2 eV in our tests of three dioxides.", "With spin–orbit coupling a gap in r²SCAN+rVV10 is usually too narrow, so it needn't be nearer the real one than the gap without.", "r²SCAN+rVV10 can choose the wrong magnetic order, or give one to a crystal that really has none."], "caution": "Some of these results are doubtful; see the notes after them.", "values": {"electron_mass_mₑ": 13, "electron_masses_by_direction_mₑ": {"at 6° from [110]": 6.3, "at 4° from c": 16, "at 19° from [1−10]": 48}, "electron_density_of_states_mass_mₑ": 8.0, "effective_density_of_conduction_states_at_300_K_per_cm3": 5.7e+20, "conduction_bottom_at": "zone-boundary point k = (0.5, 0, 0)", "distance_to_the_next_conduction_band_of_its_spin_eV": 0.01, "distance_to_the_conduction_bottom_of_the_other_spin_eV": 0.26, "hole_mass_mₑ": "over 50", "hole_masses_by_direction_mₑ": {"at 2° from b": "over 50", "at 13° from [101]": "over 50", "at 11° from [10−1]": "over 50"}, "hole_density_of_states_mass_mₑ": 22, "effective_density_of_valence_states_at_300_K_per_cm3": 2.7e+21, "valence_top_at": "Γ", "distance_to_the_next_valence_band_of_its_spin_eV": 1.0, "distance_to_the_valence_top_of_the_other_spin_eV": 1.05}, "structure": {"cell": {"a": 6.444, "b": 6.349, "c": 8.185, "alpha": 81.75, "beta": 104.57, "gamma": 98.34}, "sites": [["Cs", "1a", 0, 0, 0], ["U", "1f", 0.5, 0, 0.5], ["H", "2i", 0.1693, 0.5933, 0.7299], ["Cl", "2i", 0.2203, 0.5482, 0.8935], ["Cl", "2i", 0.325, 0.3161, 0.3286], ["Cl", "2i", 0.1325, 0.7767, 0.4527], ["Cl", "2i", 0.5514, 0.8899, 0.2293]], "relaxed_in": "r²SCAN+rVV10", "starting_structure": "a calculated one from the Alexandria database"}, "ground_state": {"method": "r²SCAN+rVV10", "program": "dft", "energy_above_hull_meV_per_atom": 0, "magnetic_order": "ferromagnetic", "kind_of_order_is_decided_in_this_method": false}, "notes_on_the_results": {"notes": ["The valence band comes within 0.02 eV of its top at the zone-boundary point k = (0.5, 0, 0) too.", "Holes, whose edge lies at Γ: 1700 mₑ at 2° from b, 3300 at 13° from [101] and 11000 at 11° from [10−1], with a harmonic mean of 3100. Their band comes within 0.02 eV of that edge at the zone-boundary point k = (0.5, 0, 0), where the gap counts as direct. Their density-of-states mass, that of one band with both spins which would hold as many carriers as all their valleys do, is 22.5 mₑ. At the edge's own wavevector, the next band of its spin lies 1.16 eV lower. Among the states within 0.1 eV of the edge, that vertical distance falls to about 1.00 eV. The other spin's edge lies about 1.05 eV lower.", "HSE06 puts the valence top at zone-boundary point k = (0, 0.5, 0.5), so the holes' masses may differ from these.", "The gap of these bands, 1.69 eV, is well under HSE06's, 3.76, so their edges may be other states than the real ones, or have other shapes.", "A check of the slopes at some points suggests that the interpolation makes the electrons about 9% too heavy.", "The remaining notes are on the crystal's structure and ground state.", "The crystal's relaxation moved far from the starting structure.", "The crystal's strongest bonds, judged by their lengths, formed layers before its relaxation, and now form a three-dimensional network.", "The magnetic order is undecided, since the lowest states are too close to rank with confidence."], "on_the_method": {"known_error": "We have no test on magnets or on bands as narrow as its electrons' and holes', whose masses depend strongly on the functional, and whose real carriers often hop as small polarons."}}, "run_times": {"this_property": ["r²SCAN+rVV10 single point with band energies, 4 runs (12 atoms, 144 k-points, spin-polarised): from 25 s (bands at 99 k-points) to 39 s (bands at 320 k-points) on 16 vCPUs (Intel Xeon), summing to 2.0 min.", "BoltzTraP2, band interpolation and Boltzmann transport (12 atoms, 10 bands, 357 irreducible k-points): 5 s on 4 vCPUs (Intel Xeon).", "Together these used 33 vCPU-minutes."]}}